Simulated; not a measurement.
{"formula": "Zr4IrAu", "space_group": "P4/mmm", "property": "relaxed structure and formation energy", "method": {"name": "r²SCAN", "program": "dft", "known_error": "On alloys and other crystals with few anions or none in our tests, it missed measured formation enthalpies by 0.05 eV per atom and volumes by 1.5% on average. Its competing phases and elements may have used any of our builds. Put on one zero, their energies agreed within 0.13 meV per atom in nine of ten, but about one magnetic run in fifty ended in another state."}, "notes": ["A learned potential took the relaxation's first steps, and DFT finished it. No distortion of lower symmetry was looked for, except any that an order of spins or orbitals brings, so the crystal may be unstable against one.", "The values with spin–orbit coupling rest on a further run, with no atom moved. All the others leave it out.", "The hull is built from a list of measured and predicted phases of these elements, in the same method. Most of those were relaxed by a learned potential and then loosely by DFT, which in a few left the potential's cell as it was.", "In our tests the cohesive energies of 22 transition metals missed by 0.4 eV per atom on average, and a compound carries its elements' errors in proportion.", "The states at the Fermi level are averaged over about 0.1 eV.", "A label such as Zr1 counts that element's sites, in the structure's order.", "The formation energy is relative to ω-Zr (lower in r²SCAN than its usual form), fcc Ir and fcc Au.", "Our list of phases has no other structure of this formula, so none was compared."], "structure": {"cell": {"a": 3.312, "c": 11.103}, "sites": [["Zr", "2g", 0, 0, 0.333], ["Zr", "2h", 0.5, 0.5, 0.1466], ["Ir", "1a", 0, 0, 0], ["Au", "1d", 0.5, 0.5, 0.5]], "relaxed_in": "r²SCAN", "before_relaxation": {"source": "a guess, made by putting other elements into a known structure and scaling its cell", "space_group": "P4/mmm", "cell": {"a": 3.294, "c": 11.244}, "sites": [["Zr", "2g", 0, 0, 0.3285], ["Zr", "2h", 0.5, 0.5, 0.1455], ["Ir", "1a", 0, 0, 0], ["Au", "1d", 0.5, 0.5, 0.5]]}}, "values": {"formation_energy_eV_per_atom": -0.554, "energy_above_hull_meV_per_atom": 54, "cohesive_energy_eV_per_atom": 6.11, "band_gap_eV": 0.0, "states_at_fermi_level_per_eV_per_atom": 0.59, "unenhanced_sommerfeld_coefficient_mJ_per_K2_per_mol_of_atoms": 1.38, "density_g_per_cm3": 10.28, "volume_Å3_per_atom": 20.29, "magnetic_order": "none", "formation_energy_with_spin_orbit_eV_per_atom": -0.56, "band_gap_with_spin_orbit_eV": 0.0, "states_at_fermi_level_with_spin_orbit_per_eV_per_atom": 0.6, "dimensions_of_bonding": 3, "is_polar": false, "nearest_neighbours_Å": {"Zr–Ir": 2.85, "Zr–Au": 2.99}, "neighbours": {"Zr1": "4 Au at 2.99 Å, 9 Zr (4 at 3.13, 4 at 3.31 and 1 at 3.71 Å) and 1 Ir at 3.70 Å", "Zr2": "4 Ir at 2.85 Å and 9 Zr (4 at 3.13, 1 at 3.25 and 4 at 3.31 Å)", "Ir": "8 Zr at 2.85 Å and 4 Ir at 3.31 Å", "Au": "8 Zr at 2.99 Å and 4 Au at 3.31 Å [distorted cuboctahedron]"}, "lowest_mixture_of_other_formulas": [{"formula": "Zr2Au", "space_group": "I4/mmm", "share_of_atoms": 0.5, "formation_energy_eV_per_atom": -0.452, "structure_is_from": "the Materials Project"}, {"formula": "Zr2Ir", "space_group": "Pnma", "share_of_atoms": 0.5, "formation_energy_eV_per_atom": -0.765, "structure_is_from": "Alexandria"}], "energy_above_that_mixture_meV_per_atom": 54}, "notes_on_the_results": {"notes": ["No lower state came from starting with parallel or opposed spins."]}, "run_times": {"relaxation_and_ground_state": ["The learned potential PET-MAD, first guess at the structure, which DFT may not use (6 atoms): 12 s on 4 vCPUs (AMD EPYC).", "r²SCAN single point, 10 runs: from 12 s (6 atoms, 256 k-points, spin-polarised, light settings) to 46 s (12 atoms, 128 k-points, spin-polarised, light settings) on 4 vCPUs (Intel Xeon), summing to 4.4 min.", "r²SCAN relaxation (6 atoms, 324 k-points, 4 steps): 18 s on 4 vCPUs (Intel Xeon).", "r²SCAN single point with band energies (6 atoms, 392 k-points, bands at 164 k-points): 30 s on 4 vCPUs (Intel Xeon).", "r²SCAN single point with density of states (6 atoms, 144 k-points, 1,152-point k-mesh for the density of states): 19 s on 4 vCPUs (Intel Xeon).", "r²SCAN+SOC single point with density of states (6 atoms, 144 k-points, 1,152-point k-mesh for the density of states): 8 s on 16 vCPUs (AMD EPYC).", "Together these used 25 vCPU-minutes."]}}